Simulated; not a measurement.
{"film": "amorphous In–Zn oxide (In:Zn = 1:2)", "defect": "one added H", "method": "Plane-wave PAW DFT in VASP 6.6.1, with the potentials In_d, Ga_d_GW, Zn, O and H, at 450 eV, in a periodic amorphous cell of about 72 metal atoms, made self-consistent at the one k-point (¼, ¼, ¼). Each run begins with a rough one in PBEsol, which in a charged cell gives a BRMIX warning, as it starts from neutral atoms. Every run is a single point at a structure that r²SCAN relaxed in our DFT code, in a cell that a learned potential had quenched. A defect's structure is a minimum from a search about one site. It needn't be the lowest there, nor its charge the stable one. The cell has one defect for about 100 O, and a uniform background cancels any charge. Its O are matched to the perfect film's by the least movement, which also names any vacant site, and a distance from the defect is from the nearest of that site and its H. r²SCAN and LAK are meta-GGAs, and HSE06 is a screened hybrid. A quadrupole coupling, as NMR sees it, is C_Q = eQV_zz/h, where V_zz is the largest principal value in size of the electric field gradient at the nucleus, with the atoms at rest and no spin. η is that tensor's asymmetry, from 0 to 1, and near 1 the sign of C_Q means little. Q is 2.85783 for ²H, −25.58 for ¹⁷O, 772 for ¹¹⁵In, 107 for ⁷¹Ga and 122 for ⁶⁷Zn, in mb (Pyykkö, Mol. Phys. 116, 1328, 2018), the last good to 8%. The cores are frozen, so their polarisation is left out. The atoms described are any H, any hydroxyl's O, the nearest metal to any H on metal and, where electrons are trapped, the nearby metal or pair of metals whose spheres gain most s electrons in r²SCAN. Beside an H, those must also match the metals that hold the electrons in our DFT code. If that leaves no O or no metal, the most changed one is added, which is that within 4 Å whose 1s level the defect moves most, up or down. In, Ga and Zn count as bonded to O within 2.65, 2.35 and 2.5 Å, and to H within 2.45, 2.2 and 2.25, and H to O within 1.3.", "film's_making": "The film is modelled by 7 cubic, periodic and stoichiometric cells of 156 atoms, with no surface and no hydrogen of their own. A learned potential cooled each from a melt, at 10 K/ps from 1,900 to 700 K, at no pressure. 1 more of this film's cells was dropped for beginning to crystallise. r²SCAN relaxed the cells to zero pressure, though a cube keeps a shear stress of about 1 GPa, and aged them: it put a vacancy (neutral, and +2) or a proton at each O, or a hydride beside each metal atom, relaxed, undid that and relaxed again, and kept any form that was over 0.04 eV lower with no O–O or metal–metal bond. A wider search can still find lower ones. A sputtered or ALD film isn't made so, and its structure may differ.", "known_errors": "Against PySCF's r²SCAN with all electrons in 11 small molecules, the gradients at In, Ga and Zn were on average 10 to 12% too small with the usual potentials, and 2 to 4% with semicore ones, which free the next s and p shells. With either they were about 4% too small at O, and 3% too large at H. In four cells of amorphous InGaZnO₄, semicore potentials raised In's by 10%, Ga's by 9% and Zn's by 4%. No value here is corrected for that. In five defects' cells with the usual potentials, a cutoff of 600 eV or four k-points moved an element's in r²SCAN by under 1% on average. No larger cell was tried, and no second code has repeated a film.", "lab_check": "Against seven measured couplings of Zn, Ga and O in crystalline oxides and hydroxides, r²SCAN's median miss was 20%, which misses our bar of 15%, LAK's 20% and HSE06's 18%. r²SCAN's were 20 to 26% too small at three Ga, 43% at the one Zn, and up to 17% too large at three O. With semicore potentials, which we tried afterwards, its median miss was 18%. We found none at In or H, or in a film.", "series": "Quadrupole couplings: added H atoms in amorphous In–Zn oxide (In:Zn = 1:2)", "cell": {"name": "cell 7, site 140", "atoms_with_no_defect": "In24 Zn48 O84", "side_Å": 12.44, "film's_density_g/cm³": 6.17}, "charge": "−1", "hydrogen_is": "H on metal", "atoms_within_4_Å_of_the_defect_or_described_below,_by_their_numbers_in_this_cell,_xyz_in_Å": "H 156: 0.00 0.00 0.00; Zn 44: 1.27 -0.22 -1.00; Zn 60: 0.05 -1.32 1.09; O 129: 0.11 0.08 2.51; O 112: -0.18 -1.42 -2.11; In 20: 1.42 1.54 1.83; O 82: 0.58 2.72 0.33; Zn 48: -2.70 0.28 -0.72; O 132: 2.83 0.09 0.85; O 140: 1.38 -2.69 0.62; O 114: -2.84 0.16 1.28; O 104: 2.42 1.26 -1.53; O 128: -1.98 1.18 -2.25; O 75: -1.39 -2.52 1.51; Zn 43: -0.59 0.03 -3.23; O 99: 2.62 -1.64 -1.46; Zn 46: -1.73 0.37 3.03; O 146: -3.10 -1.64 -0.94; Zn 66: 3.15 -1.86 0.39; In 21: 1.11 -3.11 -1.69; Zn 29: -1.85 -2.61 -1.96; Zn 41: -3.01 2.09 1.54; In 8: 1.95 3.29 -1.17", "about_this_form": ["This form came from a search for H on metal, which usually isn't the lowest at this charge: in r²SCAN a hydroxyl beside a metal–metal bond is often lower."], "nuclei": [{"nucleus": "²H of atom 156", "is": "an H on metal", "neighbours_(and_how_many_O_each_metal_has)": "Zn at 1.63 Å (4 O), Zn at 1.71 Å (3 O); nearest O at 2.51 and 2.55 Å", "C_Q_MHz": {"r²SCAN": 0.044, "LAK": 0.046, "HSE06": 0.046}, "η": {"r²SCAN": 0.81, "LAK": 0.8, "HSE06": 0.84}}, {"nucleus": "¹⁷O of atom 112", "is": "the most changed O within 4 Å", "neighbours_(and_how_many_O_each_metal_has)": "Zn at 1.87 Å (4 O), Zn at 2.06 Å (4 O), In at 2.17 Å (6 O), Zn at 2.18 Å (4 O)", "from_the_defect_Å": 2.55, "in_the_perfect_film": "Zn at 1.90 Å (4 O), Zn at 1.98 Å (4 O), Zn at 2.22 Å (4 O), In at 2.32 Å (6 O)", "moved_from_there_Å": 0.99, "in_the_perfect_film_in_r²SCAN": {"C_Q_MHz": 3.11, "η": 0.67}, "C_Q_MHz": {"r²SCAN": 4.79, "LAK": 4.56, "HSE06": 4.94}, "η": {"r²SCAN": 0.62, "LAK": 0.62, "HSE06": 0.62}}, {"nucleus": "⁶⁷Zn of atom 44", "is": "the nearest metal to an H on metal", "neighbours": "O at 1.95, 2.01, 2.18 and 2.44 Å; H at 1.63 Å; nearest metal Zn at 2.65 Å", "from_the_defect_Å": 1.63, "in_the_perfect_film": "O at 1.89, 1.90, 2.02 and 2.09 Å; nearest metal Zn at 2.74 Å", "moved_from_there_Å": 0.37, "in_the_perfect_film_in_r²SCAN": {"C_Q_MHz": -28.6, "η": 0.77}, "C_Q_MHz": {"r²SCAN": 29.6, "LAK": 30.4, "HSE06": 30.3}, "η": {"r²SCAN": 0.65, "LAK": 0.65, "HSE06": 0.68}}], "other_atoms_within_4_Å": {"columns": "the atom (and its neighbours), its distance from the defect in Å, C_Q in MHz in the perfect film in r²SCAN, the same here in r²SCAN, LAK and HSE06, and η here in r²SCAN", "rows": ["Zn 60 (3 O and 1 H, was 4 O) 1.71 24.1 22.7 23.1 23.1 0.38", "O 129 (InZn3) 2.51 2.41 -1.54 -1.41 -1.73 0.78", "In 20 (5 O) 2.78 345 269 265 284 0.86", "O 82 (In2Zn) 2.80 4.65 5.28 4.92 5.51 0.38", "Zn 48 (4 O) 2.81 -21.3 -19.8 -20.1 -20.8 0.39", "O 132 (In2Zn3) 2.96 -2.58 -3.17 -3.10 -3.28 0.38", "O 140 (In2Zn2) 3.08 -3.01 2.96 2.92 3.00 0.76", "O 114 (InZn4) 3.12 2.56 2.75 2.58 2.85 0.39", "O 104 (In2Zn2) 3.13 2.38 2.48 2.40 2.60 0.76", "O 128 (InZn3) 3.22 2.90 2.80 2.66 2.92 0.83", "O 75 (InZn3) 3.25 -1.07 -1.37 -1.24 -1.51 0.23", "Zn 43 (4 O) 3.28 -14.1 -22.1 -22.5 -23.3 0.69", "O 99 (InZn3) 3.41 -1.16 1.00 1.01 1.02 0.78", "Zn 46 (4 O) 3.51 17.9 17.4 17.7 17.7 0.57", "O 146 (In2Zn2) 3.64 -2.16 -1.74 -1.65 -1.79 0.28", "Zn 66 (4 O) 3.68 -25.9 -21.7 -21.8 -22.8 0.51", "In 21 (6 O) 3.71 -155 199 198 210 0.42", "Zn 29 (4 O, was 3 O) 3.75 55.2 -21.5 -21.8 -22.2 0.66", "Zn 41 (4 O) 3.98 -10.2 -10.1 -10.3 -10.5 0.78", "In 8 (5 O) 4.00 108 -109 -109 -114 0.80"]}, "run_times": ["r²SCAN ground state, with core levels and field gradients, in VASP, 2 runs (156 to 157 atoms): 590 to 750 s each on 16 vCPUs (AMD EPYC).", "LAK ground state, with core levels and field gradients, in VASP (157 atoms): 453 s on 16 vCPUs (AMD EPYC).", "HSE06 ground state, with core levels and field gradients, in VASP (157 atoms): 2,761 s on 16 vCPUs (AMD EPYC)."]}